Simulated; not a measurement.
{"series": "Added H atoms in amorphous In–Ga–Zn oxide (In:Ga:Zn = 2:1:1)", "what_changes": "the site", "about": "These values are gathered from the members' own records, and the series may have further members that aren't given here. A pair of members is compared in the methods that have both. The methods disagree on it if two put it in opposite orders, each by more than any stated margin, and it's otherwise too close to tell if one is within that margin. Signs are counted likewise. A percentage is null where the mean size is within the margin. Agreement between methods doesn't show that they're right.", "quantities": [{"quantity": "the level (+1/−1) from the conduction edge, in eV", "methods_and_checks": ["Plane-wave PAW DFT, in periodic amorphous cells of about 72 metal atoms that a learned potential quenched and r²SCAN relaxed. r²SCAN found the structures, and the hybrids are single points there. DD-PBE0 has 1/ε∞ of exact exchange, and HISS is a double range-separated hybrid. \"HSE06, relaxed\" is no single point, but has each structure converged again in HSE06. At each charge DFT relaxed starting structures about the site, and for a full shell that stayed there a learned potential proposed more. The lowest form at the site was taken, which needn't be the lowest in the cell. Where hops were searched, it then settled, step by step, into any lower minimum that it reaches with its electrons kept, either over less than 0.2 eV or, if that minimum is no hop away, by a way no higher than its lowest hop. Values are for the settled form unless they say otherwise. H was searched throughout one sphere, of radius 3.5 Å about an O, so its forms lie at different places. At +1 it's a hydroxyl. At −1 it was searched as H⁻ on metal, and separately as a hydroxyl beside two electrons that metals trap within 4.2 Å of the H, and a level takes the lower of those in each method unless it says otherwise. That second search mostly began by drawing two metals together as the O between them made way. It had no learned potential, hops or settling, so how fast its form arises is unknown, and charge 0 wasn't started from it. A formation energy has the Fermi level at the conduction edge, counts O from ½O₂ and H from ½H₂ at rest, and has Kumagai and Oba's correction for a charge's images. A level (q/q′) is the Fermi level at which those charges tie. Levels are counted from the same method's conduction edge in the perfect cell, with its atoms at rest, so a negative one is in the gap and a positive one in the band. A site that has no such form, as one that traps nothing, has no value. From each method's conduction edge, 29 levels lay on average 0.57 eV higher in r²SCAN than in the RPA with G₀W₀'s edge, and 0.40 higher in HSE06 (19 and 14% of G₀W₀'s gap). DD-PBE0's and HISS's differed from the RPA's by 2 and 5% of it (root mean squares), though their gaps are 17% wider. In a larger sample r²SCAN's offset from the RPA was about 60% greater in Ga₂O₃ than in In-rich films, and HSE06's 35% (from seven and eight levels), so both probably understate a fall in levels with Ga. Shallow forms may ionise in a larger cell, and are commonest in films with little Ga. We found no measured thermodynamic level or formation energy of this defect in an amorphous film, so those and their trends with composition are unchecked. r²SCAN and HSE06 make H a shallow donor in crystalline ZnO, In₂O₃ and β-Ga₂O₃, as H or muonium is observed to be, while DD-PBE0 and HISS put its (+1/−1) level 0.3 eV under β-Ga₂O₃'s conduction edge. In dense amorphous InGaZnO₄ each method makes the lowest H⁺ stabler than the lowest H⁻ up to the conduction edge, in all eight cells, and in HSE06 no neutral atom was stable at any of 58 sites, as measured carriers and muons imply. A hydroxyl beside two trapped electrons, which was searched after that check, is stabler than the cell's lowest H⁺ at the edge in one of them in DD-PBE0 and HISS, and in none in r²SCAN or HSE06. With no bar set, H⁻'s filled level there (at the 50 or so sites where it stood out from the valence band) was on average 27% shallower in HSE06 than a measured state that grows with H but may be OH's, and 3 to 6% deeper in HISS and DD-PBE0. Five of hydrogen's harmonic wavenumbers in crystalline ZnO and In₂O₃ were 5.3% from measured ones in r²SCAN (root mean square, with the stretches' anharmonicity taken out), which just misses our bar of 5%. HSE06's gap of amorphous InGaZnO₄ is 21% under measured ones, and DD-PBE0's and HISS's are 8 to 9% over."], "members": [{"member": "cell 1, site 106", "note": "Its trapped form is shallow in r²SCAN.", "r²SCAN": 0.58, "HSE06": 0.34, "DD-PBE0": -0.02, "HSE06, relaxed": 0.3}, {"member": "cell 1, site 144", "r²SCAN": 0.67, "DD-PBE0": 0.13, "HSE06, relaxed": 0.44}, {"member": "cell 1, site 74", "r²SCAN": 0.81, "HSE06": 0.58, "DD-PBE0": 0.21, "HSE06, relaxed": 0.55}, {"member": "cell 1, site 85", "r²SCAN": 1.06, "HSE06": 0.93, "DD-PBE0": 0.58, "HSE06, relaxed": 0.89}, {"member": "cell 2, site 107", "note": "Its trapped form is shallow in r²SCAN.", "r²SCAN": 0.66, "HSE06": 0.51, "DD-PBE0": 0.16}, {"member": "cell 2, site 152", "note": "Its trapped form is shallow in r²SCAN.", "r²SCAN": 1.08, "HSE06": 0.91, "DD-PBE0": 0.56, "HSE06, relaxed": 0.86}, {"member": "cell 2, site 155", "note": "Its trapped form is shallow in r²SCAN.", "DD-PBE0": -0.05, "HSE06, relaxed": 0.27}, {"member": "cell 2, site 84", "note": "Its trapped form is shallow in r²SCAN.", "r²SCAN": 0.94, "HSE06": 0.77, "DD-PBE0": 0.41, "HSE06, relaxed": 0.73}, {"member": "cell 3, site 115", "note": "Its trapped form is shallow in r²SCAN.", "HSE06, relaxed": 0.9}, {"member": "cell 3, site 140", "note": "Its trapped form is shallow in r²SCAN.", "r²SCAN": 1.25, "HSE06": 1.09, "DD-PBE0": 0.75, "HSE06, relaxed": 1.02}, {"member": "cell 3, site 146", "note": "Its trapped form is shallow in r²SCAN.", "r²SCAN": 1.02, "HSE06": 0.8, "DD-PBE0": 0.43}, {"member": "cell 3, site 80", "note": "Its trapped form is shallow in r²SCAN.", "r²SCAN": 1.04, "HSE06": 0.85, "DD-PBE0": 0.49, "HSE06, relaxed": 0.82}, {"member": "cell 4, site 132", "r²SCAN": 0.81, "HSE06": 0.57, "DD-PBE0": 0.21}, {"member": "cell 4, site 151", "note": "Its trapped form is shallow in r²SCAN.", "r²SCAN": 1.04, "HSE06": 0.85, "DD-PBE0": 0.49}, {"member": "cell 4, site 159", "r²SCAN": 0.86, "DD-PBE0": 0.35}, {"member": "cell 4, site 79", "r²SCAN": 1.23, "HSE06": 1.1, "DD-PBE0": 0.73}, {"member": "cell 5, site 146", "note": "Its trapped form is shallow in r²SCAN.", "r²SCAN": 0.99, "HSE06": 0.86, "DD-PBE0": 0.52, "HSE06, relaxed": 0.81}, {"member": "cell 5, site 170", "note": "Its trapped form is shallow in r²SCAN.", "HSE06": 0.95, "DD-PBE0": 0.61, "HSE06, relaxed": 0.91}, {"member": "cell 5, site 77", "note": "Its trapped form is shallow in r²SCAN.", "r²SCAN": 0.82, "HSE06": 0.64, "DD-PBE0": 0.29, "HSE06, relaxed": 0.61}, {"member": "cell 5, site 92", "r²SCAN": 0.84, "HSE06": 0.75, "DD-PBE0": 0.41, "HSE06, relaxed": 0.72}, {"member": "cell 6, site 108", "r²SCAN": 1.29, "DD-PBE0": 0.7, "HSE06, relaxed": 1.02}, {"member": "cell 6, site 131", "r²SCAN": 1.09, "HSE06": 0.98, "DD-PBE0": 0.61, "HSE06, relaxed": 0.92}, {"member": "cell 6, site 140", "note": "Its trapped form is shallow in r²SCAN.", "r²SCAN": 1.06, "HSE06": 0.83, "HSE06, relaxed": 0.79}, {"member": "cell 6, site 99", "note": "Its trapped form is shallow in r²SCAN.", "r²SCAN": 0.98, "HSE06": 0.82, "HSE06, relaxed": 0.77}, {"member": "cell 7, site 111", "r²SCAN": 1.23, "HSE06": 1.06, "DD-PBE0": 0.7, "HSE06, relaxed": 1.02}, {"member": "cell 7, site 149", "r²SCAN": 0.53, "HSE06": 0.36, "DD-PBE0": 0.0, "HSE06, relaxed": 0.33}, {"member": "cell 7, site 160", "r²SCAN": 0.98, "HSE06": 0.91, "DD-PBE0": 0.56}, {"member": "cell 7, site 90", "r²SCAN": 0.53, "HSE06": 0.39, "DD-PBE0": 0.04, "HSE06, relaxed": 0.39}, {"member": "cell 8, site 120", "note": "Its trapped form is shallow in r²SCAN.", "r²SCAN": 1.23, "HSE06": 1.1, "DD-PBE0": 0.75, "HSE06, relaxed": 1.06}, {"member": "cell 8, site 126", "r²SCAN": 0.82, "DD-PBE0": 0.3, "HSE06, relaxed": 0.62}, {"member": "cell 8, site 147", "note": "Its trapped form is shallow in r²SCAN.", "r²SCAN": 0.7, "DD-PBE0": 0.13, "HSE06, relaxed": 0.44}, {"member": "cell 8, site 152", "note": "Its trapped form is shallow in r²SCAN.", "r²SCAN": 1.32, "HSE06": 1.19, "DD-PBE0": 0.85, "HSE06, relaxed": 1.15}]}, {"quantity": "the level (+1/−1) from the conduction edge once each charge has made the most downhill of its lowest few hops, if any, in eV", "methods_and_checks": ["Plane-wave PAW DFT, in periodic amorphous cells of about 72 metal atoms that a learned potential quenched and r²SCAN relaxed. r²SCAN found the structures, and the hybrids are single points there. DD-PBE0 has 1/ε∞ of exact exchange, and HISS is a double range-separated hybrid. \"HSE06, relaxed\" is no single point, but has each structure converged again in HSE06. At each charge DFT relaxed starting structures about the site, and for a full shell that stayed there a learned potential proposed more. The lowest form at the site was taken, which needn't be the lowest in the cell. Where hops were searched, it then settled, step by step, into any lower minimum that it reaches with its electrons kept, either over less than 0.2 eV or, if that minimum is no hop away, by a way no higher than its lowest hop. Values are for the settled form unless they say otherwise. H was searched throughout one sphere, of radius 3.5 Å about an O, so its forms lie at different places. At +1 it's a hydroxyl. At −1 it was searched as H⁻ on metal, and separately as a hydroxyl beside two electrons that metals trap within 4.2 Å of the H, and a level takes the lower of those in each method unless it says otherwise. That second search mostly began by drawing two metals together as the O between them made way. It had no learned potential, hops or settling, so how fast its form arises is unknown, and charge 0 wasn't started from it. A formation energy has the Fermi level at the conduction edge, counts O from ½O₂ and H from ½H₂ at rest, and has Kumagai and Oba's correction for a charge's images. A level (q/q′) is the Fermi level at which those charges tie. Levels are counted from the same method's conduction edge in the perfect cell, with its atoms at rest, so a negative one is in the gap and a positive one in the band. A site that has no such form, as one that traps nothing, has no value. From each method's conduction edge, 29 levels lay on average 0.57 eV higher in r²SCAN than in the RPA with G₀W₀'s edge, and 0.40 higher in HSE06 (19 and 14% of G₀W₀'s gap). DD-PBE0's and HISS's differed from the RPA's by 2 and 5% of it (root mean squares), though their gaps are 17% wider. In a larger sample r²SCAN's offset from the RPA was about 60% greater in Ga₂O₃ than in In-rich films, and HSE06's 35% (from seven and eight levels), so both probably understate a fall in levels with Ga. Shallow forms may ionise in a larger cell, and are commonest in films with little Ga. We found no measured thermodynamic level or formation energy of this defect in an amorphous film, so those and their trends with composition are unchecked. r²SCAN and HSE06 make H a shallow donor in crystalline ZnO, In₂O₃ and β-Ga₂O₃, as H or muonium is observed to be, while DD-PBE0 and HISS put its (+1/−1) level 0.3 eV under β-Ga₂O₃'s conduction edge. In dense amorphous InGaZnO₄ each method makes the lowest H⁺ stabler than the lowest H⁻ up to the conduction edge, in all eight cells, and in HSE06 no neutral atom was stable at any of 58 sites, as measured carriers and muons imply. A hydroxyl beside two trapped electrons, which was searched after that check, is stabler than the cell's lowest H⁺ at the edge in one of them in DD-PBE0 and HISS, and in none in r²SCAN or HSE06. With no bar set, H⁻'s filled level there (at the 50 or so sites where it stood out from the valence band) was on average 27% shallower in HSE06 than a measured state that grows with H but may be OH's, and 3 to 6% deeper in HISS and DD-PBE0. Five of hydrogen's harmonic wavenumbers in crystalline ZnO and In₂O₃ were 5.3% from measured ones in r²SCAN (root mean square, with the stretches' anharmonicity taken out), which just misses our bar of 5%. HSE06's gap of amorphous InGaZnO₄ is 21% under measured ones, and DD-PBE0's and HISS's are 8 to 9% over."], "members": [{"member": "cell 1, site 106", "note": "Its trapped form is shallow in r²SCAN.", "r²SCAN": 0.58, "HSE06": 0.34, "DD-PBE0": -0.02, "HSE06, relaxed": 0.3}, {"member": "cell 1, site 144", "r²SCAN": 0.87, "HSE06": 0.69, "DD-PBE0": 0.34}, {"member": "cell 1, site 74", "r²SCAN": 0.81, "HSE06": 0.58, "DD-PBE0": 0.21, "HSE06, relaxed": 0.55}, {"member": "cell 1, site 85", "r²SCAN": 1.06, "HSE06": 0.93, "DD-PBE0": 0.58, "HSE06, relaxed": 0.89}, {"member": "cell 2, site 107", "note": "Its trapped form is shallow in r²SCAN.", "r²SCAN": 0.66, "HSE06": 0.51, "DD-PBE0": 0.16}, {"member": "cell 2, site 152", "note": "Its trapped form is shallow in r²SCAN.", "r²SCAN": 1.24, "HSE06": 1.1, "DD-PBE0": 0.75, "HSE06, relaxed": 1.05}, {"member": "cell 2, site 155", "note": "Its trapped form is shallow in r²SCAN.", "r²SCAN": 0.57, "HSE06": 0.41, "DD-PBE0": 0.05, "HSE06, relaxed": 0.36}, {"member": "cell 2, site 84", "note": "Its trapped form is shallow in r²SCAN.", "r²SCAN": 0.94, "HSE06": 0.77, "DD-PBE0": 0.41, "HSE06, relaxed": 0.73}, {"member": "cell 3, site 115", "note": "Its trapped form is shallow in r²SCAN.", "HSE06, relaxed": 0.9}, {"member": "cell 3, site 140", "note": "Its trapped form is shallow in r²SCAN.", "r²SCAN": 1.25, "HSE06": 1.09, "DD-PBE0": 0.75, "HSE06, relaxed": 1.02}, {"member": "cell 3, site 146", "note": "Its trapped form is shallow in r²SCAN.", "r²SCAN": 1.02, "HSE06": 0.8, "DD-PBE0": 0.43}, {"member": "cell 3, site 80", "note": "Its trapped form is shallow in r²SCAN.", "r²SCAN": 1.0, "HSE06": 0.79, "DD-PBE0": 0.42, "HSE06, relaxed": 0.75}, {"member": "cell 4, site 132", "r²SCAN": 0.81, "HSE06": 0.57, "DD-PBE0": 0.21}, {"member": "cell 4, site 151", "note": "Its trapped form is shallow in r²SCAN.", "r²SCAN": 0.95, "HSE06": 0.8, "DD-PBE0": 0.43, "HSE06, relaxed": 0.76}, {"member": "cell 4, site 159", "r²SCAN": 0.86, "DD-PBE0": 0.35}, {"member": "cell 4, site 79", "r²SCAN": 1.27, "HSE06": 1.1, "DD-PBE0": 0.73, "HSE06, relaxed": 1.05}, {"member": "cell 5, site 146", "note": "Its trapped form is shallow in r²SCAN.", "r²SCAN": 0.99, "HSE06": 0.86, "DD-PBE0": 0.52, "HSE06, relaxed": 0.81}, {"member": "cell 5, site 170", "note": "Its trapped form is shallow in r²SCAN.", "HSE06": 0.95, "DD-PBE0": 0.61, "HSE06, relaxed": 0.91}, {"member": "cell 5, site 77", "note": "Its trapped form is shallow in r²SCAN.", "r²SCAN": 0.82, "HSE06": 0.64, "DD-PBE0": 0.29, "HSE06, relaxed": 0.61}, {"member": "cell 5, site 92", "r²SCAN": 0.84, "HSE06": 0.75, "DD-PBE0": 0.41, "HSE06, relaxed": 0.72}, {"member": "cell 6, site 108", "r²SCAN": 1.16, "HSE06": 1.01, "DD-PBE0": 0.64, "HSE06, relaxed": 0.96}, {"member": "cell 6, site 131", "r²SCAN": 1.09, "HSE06": 0.98, "DD-PBE0": 0.61, "HSE06, relaxed": 0.92}, {"member": "cell 6, site 140", "note": "Its trapped form is shallow in r²SCAN.", "HSE06": 0.81, "DD-PBE0": 0.45, "HSE06, relaxed": 0.76}, {"member": "cell 6, site 99", "note": "Its trapped form is shallow in r²SCAN.", "r²SCAN": 1.03, "HSE06": 0.89, "HSE06, relaxed": 0.84}, {"member": "cell 7, site 111", "r²SCAN": 1.23, "HSE06": 1.06, "DD-PBE0": 0.7, "HSE06, relaxed": 1.02}, {"member": "cell 7, site 149", "r²SCAN": 0.53, "HSE06": 0.36, "DD-PBE0": 0.0, "HSE06, relaxed": 0.33}, {"member": "cell 7, site 160", "r²SCAN": 0.98, "HSE06": 0.91, "DD-PBE0": 0.56}, {"member": "cell 7, site 90", "r²SCAN": 0.53, "HSE06": 0.39, "DD-PBE0": 0.04, "HSE06, relaxed": 0.39}, {"member": "cell 8, site 120", "note": "Its trapped form is shallow in r²SCAN.", "r²SCAN": 1.23, "HSE06": 1.1, "DD-PBE0": 0.75, "HSE06, relaxed": 1.06}, {"member": "cell 8, site 126", "r²SCAN": 0.82, "DD-PBE0": 0.3, "HSE06, relaxed": 0.62}, {"member": "cell 8, site 147", "note": "Its trapped form is shallow in r²SCAN.", "r²SCAN": 0.7, "DD-PBE0": 0.13, "HSE06, relaxed": 0.44}, {"member": "cell 8, site 152", "note": "Its trapped form is shallow in r²SCAN.", "r²SCAN": 1.32, "HSE06": 1.19, "DD-PBE0": 0.85, "HSE06, relaxed": 1.15}]}, {"quantity": "the formation energy at charge +1, in eV", "methods_and_checks": ["Plane-wave PAW DFT, in periodic amorphous cells of about 72 metal atoms that a learned potential quenched and r²SCAN relaxed. r²SCAN found the structures, and the hybrids are single points there. DD-PBE0 has 1/ε∞ of exact exchange, and HISS is a double range-separated hybrid. \"HSE06, relaxed\" is no single point, but has each structure converged again in HSE06. At each charge DFT relaxed starting structures about the site, and for a full shell that stayed there a learned potential proposed more. The lowest form at the site was taken, which needn't be the lowest in the cell. Where hops were searched, it then settled, step by step, into any lower minimum that it reaches with its electrons kept, either over less than 0.2 eV or, if that minimum is no hop away, by a way no higher than its lowest hop. Values are for the settled form unless they say otherwise. H was searched throughout one sphere, of radius 3.5 Å about an O, so its forms lie at different places. At +1 it's a hydroxyl. At −1 it was searched as H⁻ on metal, and separately as a hydroxyl beside two electrons that metals trap within 4.2 Å of the H, and a level takes the lower of those in each method unless it says otherwise. That second search mostly began by drawing two metals together as the O between them made way. It had no learned potential, hops or settling, so how fast its form arises is unknown, and charge 0 wasn't started from it. A formation energy has the Fermi level at the conduction edge, counts O from ½O₂ and H from ½H₂ at rest, and has Kumagai and Oba's correction for a charge's images. A level (q/q′) is the Fermi level at which those charges tie. Levels are counted from the same method's conduction edge in the perfect cell, with its atoms at rest, so a negative one is in the gap and a positive one in the band. A site that has no such form, as one that traps nothing, has no value. From each method's conduction edge, 29 levels lay on average 0.57 eV higher in r²SCAN than in the RPA with G₀W₀'s edge, and 0.40 higher in HSE06 (19 and 14% of G₀W₀'s gap). DD-PBE0's and HISS's differed from the RPA's by 2 and 5% of it (root mean squares), though their gaps are 17% wider. In a larger sample r²SCAN's offset from the RPA was about 60% greater in Ga₂O₃ than in In-rich films, and HSE06's 35% (from seven and eight levels), so both probably understate a fall in levels with Ga. Shallow forms may ionise in a larger cell, and are commonest in films with little Ga. We found no measured thermodynamic level or formation energy of this defect in an amorphous film, so those and their trends with composition are unchecked. r²SCAN and HSE06 make H a shallow donor in crystalline ZnO, In₂O₃ and β-Ga₂O₃, as H or muonium is observed to be, while DD-PBE0 and HISS put its (+1/−1) level 0.3 eV under β-Ga₂O₃'s conduction edge. In dense amorphous InGaZnO₄ each method makes the lowest H⁺ stabler than the lowest H⁻ up to the conduction edge, in all eight cells, and in HSE06 no neutral atom was stable at any of 58 sites, as measured carriers and muons imply. A hydroxyl beside two trapped electrons, which was searched after that check, is stabler than the cell's lowest H⁺ at the edge in one of them in DD-PBE0 and HISS, and in none in r²SCAN or HSE06. With no bar set, H⁻'s filled level there (at the 50 or so sites where it stood out from the valence band) was on average 27% shallower in HSE06 than a measured state that grows with H but may be OH's, and 3 to 6% deeper in HISS and DD-PBE0. Five of hydrogen's harmonic wavenumbers in crystalline ZnO and In₂O₃ were 5.3% from measured ones in r²SCAN (root mean square, with the stretches' anharmonicity taken out), which just misses our bar of 5%. HSE06's gap of amorphous InGaZnO₄ is 21% under measured ones, and DD-PBE0's and HISS's are 8 to 9% over."], "members": [{"member": "cell 1, site 106", "note": "Its own metals are In3.", "r²SCAN": -0.77, "HSE06": -0.55, "DD-PBE0": -0.19, "HSE06, relaxed": -0.51}, {"member": "cell 1, site 144", "note": "Its own metals are In2.", "r²SCAN": -0.85, "HSE06": -0.67, "HSE06, relaxed": -0.62}, {"member": "cell 1, site 74", "note": "Its own metals are In2Ga.", "HSE06": -0.75, "DD-PBE0": -0.39, "HSE06, relaxed": -0.72}, {"member": "cell 1, site 85", "note": "Its own metals are In3.", "HSE06": -0.92, "DD-PBE0": -0.56, "HSE06, relaxed": -0.87}, {"member": "cell 2, site 107", "note": "Its own metals are In2Zn.", "r²SCAN": -0.85, "HSE06": -0.69, "DD-PBE0": -0.33, "HSE06, relaxed": -0.64}, {"member": "cell 2, site 152", "note": "Its own metals are In3.", "r²SCAN": -0.94, "HSE06": -0.72, "DD-PBE0": -0.36, "HSE06, relaxed": -0.66}, {"member": "cell 2, site 155", "note": "Its own metals are In3.", "r²SCAN": -0.83, "DD-PBE0": -0.29}, {"member": "cell 2, site 84", "note": "Its own metals are InZn2.", "r²SCAN": -1.29, "HSE06": -1.09, "HSE06, relaxed": -1.06}, {"member": "cell 3, site 115", "note": "Its own metals are InGaZn.", "r²SCAN": -1.24, "HSE06": -1.1, "DD-PBE0": -0.75, "HSE06, relaxed": -1.03}, {"member": "cell 3, site 140", "note": "Its own metals are InZn2.", "r²SCAN": -1.04, "HSE06": -0.91, "DD-PBE0": -0.56, "HSE06, relaxed": -0.82}, {"member": "cell 3, site 146", "note": "Its own metals are InGaZn.", "r²SCAN": -1.14, "DD-PBE0": -0.61, "HSE06, relaxed": -0.88}, {"member": "cell 3, site 80", "note": "Its own metals are In3.", "r²SCAN": -1.0, "HSE06": -0.81, "DD-PBE0": -0.45, "HSE06, relaxed": -0.75}, {"member": "cell 4, site 132", "note": "Its own metals are Ga2.", "r²SCAN": -0.87, "DD-PBE0": -0.35}, {"member": "cell 4, site 151", "note": "Its own metals are In2Zn.", "r²SCAN": -0.64, "HSE06": -0.5, "DD-PBE0": -0.14, "HSE06, relaxed": -0.45}, {"member": "cell 4, site 159", "note": "Its own metals are InZn.", "r²SCAN": -1.14, "HSE06": -1.03, "DD-PBE0": -0.68, "HSE06, relaxed": -0.98}, {"member": "cell 4, site 79", "note": "Its own metals are GaZn.", "r²SCAN": -1.24, "HSE06": -1.12, "DD-PBE0": -0.75}, {"member": "cell 5, site 146", "note": "Its own metals are InGa.", "r²SCAN": -0.95, "HSE06": -0.81, "DD-PBE0": -0.45, "HSE06, relaxed": -0.78}, {"member": "cell 5, site 170", "note": "Its own metals are In2Ga.", "r²SCAN": -1.21, "HSE06": -1.0, "DD-PBE0": -0.63}, {"member": "cell 5, site 77", "note": "Its own metals are In2Zn.", "r²SCAN": -0.95, "HSE06": -0.81, "DD-PBE0": -0.45, "HSE06, relaxed": -0.78}, {"member": "cell 5, site 92", "note": "Its own metals are In3.", "r²SCAN": -0.61, "DD-PBE0": -0.12, "HSE06, relaxed": -0.45}, {"member": "cell 6, site 108", "note": "Its own metals are In2Zn.", "r²SCAN": -1.15, "HSE06": -0.9, "DD-PBE0": -0.52, "HSE06, relaxed": -0.85}, {"member": "cell 6, site 131", "note": "Its own metals are In3.", "r²SCAN": -1.04, "HSE06": -0.86, "DD-PBE0": -0.5, "HSE06, relaxed": -0.81}, {"member": "cell 6, site 140", "note": "Its own metals are GaZn2.", "r²SCAN": -0.76, "HSE06": -0.5, "DD-PBE0": -0.13}, {"member": "cell 6, site 99", "note": "Its own metals are In2Zn.", "r²SCAN": -0.8, "HSE06": -0.68, "HSE06, relaxed": -0.63}, {"member": "cell 7, site 111", "note": "Its own metals are InGaZn.", "r²SCAN": -0.98, "HSE06": -0.83, "HSE06, relaxed": -0.79}, {"member": "cell 7, site 149", "note": "Its own metals are In2Zn.", "r²SCAN": -1.16, "HSE06": -0.89, "DD-PBE0": -0.5, "HSE06, relaxed": -0.88}, {"member": "cell 7, site 160", "note": "Its own metals are Ga2.", "r²SCAN": -1.16, "HSE06": -1.03, "DD-PBE0": -0.69, "HSE06, relaxed": -0.98}, {"member": "cell 7, site 90", "note": "Its own metals are In2.", "r²SCAN": -0.99, "HSE06": -0.87, "DD-PBE0": -0.52, "HSE06, relaxed": -0.86}, {"member": "cell 8, site 120", "note": "Its own metals are InGa.", "r²SCAN": -1.36, "HSE06": -1.25, "DD-PBE0": -0.89, "HSE06, relaxed": -1.22}, {"member": "cell 8, site 126", "note": "Its own metals are InZn2.", "r²SCAN": -0.8, "HSE06": -0.68, "DD-PBE0": -0.33, "HSE06, relaxed": -0.64}, {"member": "cell 8, site 147", "note": "Its own metals are In2.", "DD-PBE0": 0.03, "HSE06, relaxed": -0.29}, {"member": "cell 8, site 152", "note": "Its own metals are In3.", "r²SCAN": -1.59, "HSE06": -1.47, "DD-PBE0": -1.11, "HSE06, relaxed": -1.42}]}, {"quantity": "the formation energy at charge −1, in eV", "methods_and_checks": ["Plane-wave PAW DFT, in periodic amorphous cells of about 72 metal atoms that a learned potential quenched and r²SCAN relaxed. r²SCAN found the structures, and the hybrids are single points there. DD-PBE0 has 1/ε∞ of exact exchange, and HISS is a double range-separated hybrid. \"HSE06, relaxed\" is no single point, but has each structure converged again in HSE06. At each charge DFT relaxed starting structures about the site, and for a full shell that stayed there a learned potential proposed more. The lowest form at the site was taken, which needn't be the lowest in the cell. Where hops were searched, it then settled, step by step, into any lower minimum that it reaches with its electrons kept, either over less than 0.2 eV or, if that minimum is no hop away, by a way no higher than its lowest hop. Values are for the settled form unless they say otherwise. H was searched throughout one sphere, of radius 3.5 Å about an O, so its forms lie at different places. At +1 it's a hydroxyl. At −1 it was searched as H⁻ on metal, and separately as a hydroxyl beside two electrons that metals trap within 4.2 Å of the H, and a level takes the lower of those in each method unless it says otherwise. That second search mostly began by drawing two metals together as the O between them made way. It had no learned potential, hops or settling, so how fast its form arises is unknown, and charge 0 wasn't started from it. A formation energy has the Fermi level at the conduction edge, counts O from ½O₂ and H from ½H₂ at rest, and has Kumagai and Oba's correction for a charge's images. A level (q/q′) is the Fermi level at which those charges tie. Levels are counted from the same method's conduction edge in the perfect cell, with its atoms at rest, so a negative one is in the gap and a positive one in the band. A site that has no such form, as one that traps nothing, has no value. From each method's conduction edge, 29 levels lay on average 0.57 eV higher in r²SCAN than in the RPA with G₀W₀'s edge, and 0.40 higher in HSE06 (19 and 14% of G₀W₀'s gap). DD-PBE0's and HISS's differed from the RPA's by 2 and 5% of it (root mean squares), though their gaps are 17% wider. In a larger sample r²SCAN's offset from the RPA was about 60% greater in Ga₂O₃ than in In-rich films, and HSE06's 35% (from seven and eight levels), so both probably understate a fall in levels with Ga. Shallow forms may ionise in a larger cell, and are commonest in films with little Ga. We found no measured thermodynamic level or formation energy of this defect in an amorphous film, so those and their trends with composition are unchecked. r²SCAN and HSE06 make H a shallow donor in crystalline ZnO, In₂O₃ and β-Ga₂O₃, as H or muonium is observed to be, while DD-PBE0 and HISS put its (+1/−1) level 0.3 eV under β-Ga₂O₃'s conduction edge. In dense amorphous InGaZnO₄ each method makes the lowest H⁺ stabler than the lowest H⁻ up to the conduction edge, in all eight cells, and in HSE06 no neutral atom was stable at any of 58 sites, as measured carriers and muons imply. A hydroxyl beside two trapped electrons, which was searched after that check, is stabler than the cell's lowest H⁺ at the edge in one of them in DD-PBE0 and HISS, and in none in r²SCAN or HSE06. With no bar set, H⁻'s filled level there (at the 50 or so sites where it stood out from the valence band) was on average 27% shallower in HSE06 than a measured state that grows with H but may be OH's, and 3 to 6% deeper in HISS and DD-PBE0. Five of hydrogen's harmonic wavenumbers in crystalline ZnO and In₂O₃ were 5.3% from measured ones in r²SCAN (root mean square, with the stretches' anharmonicity taken out), which just misses our bar of 5%. HSE06's gap of amorphous InGaZnO₄ is 21% under measured ones, and DD-PBE0's and HISS's are 8 to 9% over."], "members": [{"member": "cell 1, site 106", "note": "Its trapped form is shallow in r²SCAN.", "r²SCAN": 0.38, "HSE06": 0.14, "DD-PBE0": -0.23, "HSE06, relaxed": 0.09}, {"member": "cell 1, site 144", "r²SCAN": 0.5, "HSE06": 0.3, "DD-PBE0": -0.06, "HSE06, relaxed": 0.26}, {"member": "cell 1, site 74", "HSE06": 0.41, "DD-PBE0": 0.03, "HSE06, relaxed": 0.39}, {"member": "cell 1, site 85", "r²SCAN": 1.06, "HSE06": 0.94, "DD-PBE0": 0.6, "HSE06, relaxed": 0.9}, {"member": "cell 2, site 107", "note": "Its trapped form is shallow in r²SCAN.", "HSE06": 0.33, "DD-PBE0": -0.02, "HSE06, relaxed": 0.3}, {"member": "cell 2, site 152", "note": "Its trapped form is shallow in r²SCAN.", "r²SCAN": 1.23, "HSE06": 1.1, "DD-PBE0": 0.77, "HSE06, relaxed": 1.05}, {"member": "cell 2, site 155", "note": "Its trapped form is shallow in r²SCAN.", "r²SCAN": 0.13, "HSE06": -0.03, "DD-PBE0": -0.39, "HSE06, relaxed": -0.06}, {"member": "cell 2, site 84", "note": "Its trapped form is shallow in r²SCAN.", "DD-PBE0": 0.11, "HSE06, relaxed": 0.41}, {"member": "cell 3, site 115", "note": "Its trapped form is shallow in r²SCAN.", "r²SCAN": 0.91, "HSE06": 0.84, "HSE06, relaxed": 0.77}, {"member": "cell 3, site 140", "note": "Its trapped form is shallow in r²SCAN.", "r²SCAN": 1.46, "HSE06": 1.27, "DD-PBE0": 0.94, "HSE06, relaxed": 1.22}, {"member": "cell 3, site 146", "note": "Its trapped form is shallow in r²SCAN.", "r²SCAN": 0.91, "HSE06": 0.63, "DD-PBE0": 0.26}, {"member": "cell 3, site 80", "note": "Its trapped form is shallow in r²SCAN.", "HSE06": 0.88, "DD-PBE0": 0.53, "HSE06, relaxed": 0.89}, {"member": "cell 4, site 132", "r²SCAN": 0.75, "HSE06": 0.43, "DD-PBE0": 0.06}, {"member": "cell 4, site 151", "note": "Its trapped form is shallow in r²SCAN.", "r²SCAN": 1.44, "HSE06": 1.2, "DD-PBE0": 0.84}, {"member": "cell 4, site 159", "r²SCAN": 0.57, "HSE06": 0.39, "DD-PBE0": 0.02}, {"member": "cell 4, site 79", "r²SCAN": 1.23, "HSE06": 1.08, "DD-PBE0": 0.7, "HSE06, relaxed": 1.04}, {"member": "cell 5, site 146", "note": "Its trapped form is shallow in r²SCAN.", "r²SCAN": 1.04, "HSE06": 0.92, "HSE06, relaxed": 0.84}, {"member": "cell 5, site 170", "note": "Its trapped form is shallow in r²SCAN.", "r²SCAN": 0.93, "HSE06": 0.9, "DD-PBE0": 0.58, "HSE06, relaxed": 0.84}, {"member": "cell 5, site 77", "note": "Its trapped form is shallow in r²SCAN.", "r²SCAN": 0.69, "DD-PBE0": 0.13, "HSE06, relaxed": 0.44}, {"member": "cell 5, site 92", "r²SCAN": 1.06, "HSE06": 1.03, "DD-PBE0": 0.69, "HSE06, relaxed": 0.99}, {"member": "cell 6, site 108", "r²SCAN": 1.43, "HSE06": 1.24, "DD-PBE0": 0.89, "HSE06, relaxed": 1.18}, {"member": "cell 6, site 131", "r²SCAN": 1.14, "HSE06": 1.09, "DD-PBE0": 0.72, "HSE06, relaxed": 1.02}, {"member": "cell 6, site 140", "note": "Its trapped form is shallow in r²SCAN.", "r²SCAN": 1.36, "HSE06": 1.16, "DD-PBE0": 0.81, "HSE06, relaxed": 1.12}, {"member": "cell 6, site 99", "note": "Its trapped form is shallow in r²SCAN.", "r²SCAN": 1.16, "HSE06": 0.96, "DD-PBE0": 0.62, "HSE06, relaxed": 0.91}, {"member": "cell 7, site 111", "r²SCAN": 1.48, "HSE06": 1.29, "DD-PBE0": 0.94, "HSE06, relaxed": 1.24}, {"member": "cell 7, site 149", "r²SCAN": -0.1, "HSE06": -0.17, "DD-PBE0": -0.51, "HSE06, relaxed": -0.21}, {"member": "cell 7, site 160", "r²SCAN": 0.8, "HSE06": 0.78, "DD-PBE0": 0.43}, {"member": "cell 7, site 90", "r²SCAN": 0.06, "HSE06": -0.09, "DD-PBE0": -0.45, "HSE06, relaxed": -0.09}, {"member": "cell 8, site 120", "note": "Its trapped form is shallow in r²SCAN.", "r²SCAN": 1.11, "HSE06": 0.94, "DD-PBE0": 0.61, "HSE06, relaxed": 0.9}, {"member": "cell 8, site 126", "r²SCAN": 0.85, "HSE06": 0.62, "DD-PBE0": 0.26}, {"member": "cell 8, site 147", "note": "Its trapped form is shallow in r²SCAN.", "r²SCAN": 0.92, "HSE06": 0.64, "DD-PBE0": 0.29, "HSE06, relaxed": 0.6}, {"member": "cell 8, site 152", "note": "Its trapped form is shallow in r²SCAN.", "r²SCAN": 1.06, "HSE06": 0.92, "HSE06, relaxed": 0.87}]}, {"quantity": "the level (+1/−1) from the conduction edge with H⁻ alone at −1, in eV", "methods_and_checks": ["Plane-wave PAW DFT, in periodic amorphous cells of about 72 metal atoms that a learned potential quenched and r²SCAN relaxed. r²SCAN found the structures, and the hybrids are single points there. DD-PBE0 has 1/ε∞ of exact exchange, and HISS is a double range-separated hybrid. \"HSE06, relaxed\" is no single point, but has each structure converged again in HSE06. At each charge DFT relaxed starting structures about the site, and for a full shell that stayed there a learned potential proposed more. The lowest form at the site was taken, which needn't be the lowest in the cell. Where hops were searched, it then settled, step by step, into any lower minimum that it reaches with its electrons kept, either over less than 0.2 eV or, if that minimum is no hop away, by a way no higher than its lowest hop. Values are for the settled form unless they say otherwise. H was searched throughout one sphere, of radius 3.5 Å about an O, so its forms lie at different places. At +1 it's a hydroxyl. At −1 it was searched as H⁻ on metal, and separately as a hydroxyl beside two electrons that metals trap within 4.2 Å of the H, and a level takes the lower of those in each method unless it says otherwise. That second search mostly began by drawing two metals together as the O between them made way. It had no learned potential, hops or settling, so how fast its form arises is unknown, and charge 0 wasn't started from it. A formation energy has the Fermi level at the conduction edge, counts O from ½O₂ and H from ½H₂ at rest, and has Kumagai and Oba's correction for a charge's images. A level (q/q′) is the Fermi level at which those charges tie. Levels are counted from the same method's conduction edge in the perfect cell, with its atoms at rest, so a negative one is in the gap and a positive one in the band. A site that has no such form, as one that traps nothing, has no value. From each method's conduction edge, 29 levels lay on average 0.57 eV higher in r²SCAN than in the RPA with G₀W₀'s edge, and 0.40 higher in HSE06 (19 and 14% of G₀W₀'s gap). DD-PBE0's and HISS's differed from the RPA's by 2 and 5% of it (root mean squares), though their gaps are 17% wider. In a larger sample r²SCAN's offset from the RPA was about 60% greater in Ga₂O₃ than in In-rich films, and HSE06's 35% (from seven and eight levels), so both probably understate a fall in levels with Ga. Shallow forms may ionise in a larger cell, and are commonest in films with little Ga. We found no measured thermodynamic level or formation energy of this defect in an amorphous film, so those and their trends with composition are unchecked. r²SCAN and HSE06 make H a shallow donor in crystalline ZnO, In₂O₃ and β-Ga₂O₃, as H or muonium is observed to be, while DD-PBE0 and HISS put its (+1/−1) level 0.3 eV under β-Ga₂O₃'s conduction edge. In dense amorphous InGaZnO₄ each method makes the lowest H⁺ stabler than the lowest H⁻ up to the conduction edge, in all eight cells, and in HSE06 no neutral atom was stable at any of 58 sites, as measured carriers and muons imply. A hydroxyl beside two trapped electrons, which was searched after that check, is stabler than the cell's lowest H⁺ at the edge in one of them in DD-PBE0 and HISS, and in none in r²SCAN or HSE06. With no bar set, H⁻'s filled level there (at the 50 or so sites where it stood out from the valence band) was on average 27% shallower in HSE06 than a measured state that grows with H but may be OH's, and 3 to 6% deeper in HISS and DD-PBE0. Five of hydrogen's harmonic wavenumbers in crystalline ZnO and In₂O₃ were 5.3% from measured ones in r²SCAN (root mean square, with the stretches' anharmonicity taken out), which just misses our bar of 5%. HSE06's gap of amorphous InGaZnO₄ is 21% under measured ones, and DD-PBE0's and HISS's are 8 to 9% over."], "members": [{"member": "cell 1, site 106", "r²SCAN": 0.99, "HSE06": 0.83, "HSE06, relaxed": 0.8}, {"member": "cell 1, site 144", "r²SCAN": 1.04, "HSE06": 0.92, "DD-PBE0": 0.56, "HSE06, relaxed": 0.88}, {"member": "cell 1, site 74", "r²SCAN": 1.16, "HSE06": 1.0, "DD-PBE0": 0.63, "HSE06, relaxed": 0.96}, {"member": "cell 1, site 85", "r²SCAN": 1.26, "HSE06": 1.1, "HSE06, relaxed": 1.06}, {"member": "cell 2, site 107", "r²SCAN": 0.91, "HSE06": 0.77, "DD-PBE0": 0.4}, {"member": "cell 2, site 152", "r²SCAN": 1.22, "DD-PBE0": 0.7, "HSE06, relaxed": 1.02}, {"member": "cell 2, site 155", "r²SCAN": 1.08, "HSE06": 0.92, "DD-PBE0": 0.55, "HSE06, relaxed": 0.87}, {"member": "cell 2, site 84", "r²SCAN": 1.28, "HSE06": 1.13, "DD-PBE0": 0.76, "HSE06, relaxed": 1.09}, {"member": "cell 3, site 115", "r²SCAN": 1.24, "HSE06": 1.08, "DD-PBE0": 0.72, "HSE06, relaxed": 1.04}, {"member": "cell 3, site 140", "r²SCAN": 1.27, "HSE06": 1.13, "DD-PBE0": 0.76}, {"member": "cell 3, site 146", "r²SCAN": 1.06, "HSE06": 0.88, "DD-PBE0": 0.5, "HSE06, relaxed": 0.82}, {"member": "cell 3, site 80", "r²SCAN": 1.15, "HSE06": 0.95, "DD-PBE0": 0.58, "HSE06, relaxed": 0.92}, {"member": "cell 4, site 132", "r²SCAN": 1.05, "HSE06": 0.86, "DD-PBE0": 0.49, "HSE06, relaxed": 0.81}, {"member": "cell 4, site 151", "r²SCAN": 1.2, "HSE06": 1.09, "DD-PBE0": 0.73, "HSE06, relaxed": 1.04}, {"member": "cell 4, site 159", "r²SCAN": 1.42, "HSE06": 1.34, "DD-PBE0": 0.98, "HSE06, relaxed": 1.28}, {"member": "cell 4, site 79", "r²SCAN": 1.23, "HSE06": 1.1, "DD-PBE0": 0.73}, {"member": "cell 5, site 146", "r²SCAN": 1.08, "HSE06": 0.98, "DD-PBE0": 0.62, "HSE06, relaxed": 0.95}, {"member": "cell 5, site 170", "r²SCAN": 1.44, "HSE06": 1.28, "DD-PBE0": 0.91, "HSE06, relaxed": 1.24}, {"member": "cell 5, site 77", "HSE06": 0.77, "DD-PBE0": 0.4}, {"member": "cell 5, site 92", "r²SCAN": 1.01, "HSE06": 0.89, "DD-PBE0": 0.52, "HSE06, relaxed": 0.86}, {"member": "cell 6, site 108", "r²SCAN": 1.45, "HSE06": 1.26, "DD-PBE0": 0.88, "HSE06, relaxed": 1.22}, {"member": "cell 6, site 131", "r²SCAN": 1.09, "HSE06": 0.98, "DD-PBE0": 0.61, "HSE06, relaxed": 0.92}, {"member": "cell 6, site 140", "r²SCAN": 1.16, "HSE06": 0.98, "DD-PBE0": 0.6, "HSE06, relaxed": 0.94}, {"member": "cell 6, site 99", "r²SCAN": 1.09, "DD-PBE0": 0.6, "HSE06, relaxed": 0.92}, {"member": "cell 7, site 111", "r²SCAN": 1.36, "HSE06": 1.22, "DD-PBE0": 0.86, "HSE06, relaxed": 1.18}, {"member": "cell 7, site 149", "r²SCAN": 1.28, "HSE06": 1.14, "DD-PBE0": 0.76, "HSE06, relaxed": 1.08}, {"member": "cell 7, site 160", "r²SCAN": 1.27, "HSE06": 1.2, "DD-PBE0": 0.84, "HSE06, relaxed": 1.15}, {"member": "cell 7, site 90", "r²SCAN": 1.14, "HSE06": 1.02, "DD-PBE0": 0.66, "HSE06, relaxed": 0.99}, {"member": "cell 8, site 120", "r²SCAN": 1.28, "HSE06": 1.18, "DD-PBE0": 0.83}, {"member": "cell 8, site 126", "r²SCAN": 1.1, "HSE06": 1.02, "DD-PBE0": 0.66, "HSE06, relaxed": 0.99}, {"member": "cell 8, site 147", "r²SCAN": 1.04, "HSE06": 0.89, "DD-PBE0": 0.52, "HSE06, relaxed": 0.85}, {"member": "cell 8, site 152", "r²SCAN": 1.56, "HSE06": 1.45, "DD-PBE0": 1.1, "HSE06, relaxed": 1.41}]}, {"quantity": "the formation energy at charge −1 with H⁻ alone, in eV", "methods_and_checks": ["Plane-wave PAW DFT, in periodic amorphous cells of about 72 metal atoms that a learned potential quenched and r²SCAN relaxed. r²SCAN found the structures, and the hybrids are single points there. DD-PBE0 has 1/ε∞ of exact exchange, and HISS is a double range-separated hybrid. \"HSE06, relaxed\" is no single point, but has each structure converged again in HSE06. At each charge DFT relaxed starting structures about the site, and for a full shell that stayed there a learned potential proposed more. The lowest form at the site was taken, which needn't be the lowest in the cell. Where hops were searched, it then settled, step by step, into any lower minimum that it reaches with its electrons kept, either over less than 0.2 eV or, if that minimum is no hop away, by a way no higher than its lowest hop. Values are for the settled form unless they say otherwise. H was searched throughout one sphere, of radius 3.5 Å about an O, so its forms lie at different places. At +1 it's a hydroxyl. At −1 it was searched as H⁻ on metal, and separately as a hydroxyl beside two electrons that metals trap within 4.2 Å of the H, and a level takes the lower of those in each method unless it says otherwise. That second search mostly began by drawing two metals together as the O between them made way. It had no learned potential, hops or settling, so how fast its form arises is unknown, and charge 0 wasn't started from it. A formation energy has the Fermi level at the conduction edge, counts O from ½O₂ and H from ½H₂ at rest, and has Kumagai and Oba's correction for a charge's images. A level (q/q′) is the Fermi level at which those charges tie. Levels are counted from the same method's conduction edge in the perfect cell, with its atoms at rest, so a negative one is in the gap and a positive one in the band. A site that has no such form, as one that traps nothing, has no value. From each method's conduction edge, 29 levels lay on average 0.57 eV higher in r²SCAN than in the RPA with G₀W₀'s edge, and 0.40 higher in HSE06 (19 and 14% of G₀W₀'s gap). DD-PBE0's and HISS's differed from the RPA's by 2 and 5% of it (root mean squares), though their gaps are 17% wider. In a larger sample r²SCAN's offset from the RPA was about 60% greater in Ga₂O₃ than in In-rich films, and HSE06's 35% (from seven and eight levels), so both probably understate a fall in levels with Ga. Shallow forms may ionise in a larger cell, and are commonest in films with little Ga. We found no measured thermodynamic level or formation energy of this defect in an amorphous film, so those and their trends with composition are unchecked. r²SCAN and HSE06 make H a shallow donor in crystalline ZnO, In₂O₃ and β-Ga₂O₃, as H or muonium is observed to be, while DD-PBE0 and HISS put its (+1/−1) level 0.3 eV under β-Ga₂O₃'s conduction edge. In dense amorphous InGaZnO₄ each method makes the lowest H⁺ stabler than the lowest H⁻ up to the conduction edge, in all eight cells, and in HSE06 no neutral atom was stable at any of 58 sites, as measured carriers and muons imply. A hydroxyl beside two trapped electrons, which was searched after that check, is stabler than the cell's lowest H⁺ at the edge in one of them in DD-PBE0 and HISS, and in none in r²SCAN or HSE06. With no bar set, H⁻'s filled level there (at the 50 or so sites where it stood out from the valence band) was on average 27% shallower in HSE06 than a measured state that grows with H but may be OH's, and 3 to 6% deeper in HISS and DD-PBE0. Five of hydrogen's harmonic wavenumbers in crystalline ZnO and In₂O₃ were 5.3% from measured ones in r²SCAN (root mean square, with the stretches' anharmonicity taken out), which just misses our bar of 5%. HSE06's gap of amorphous InGaZnO₄ is 21% under measured ones, and DD-PBE0's and HISS's are 8 to 9% over."], "members": [{"member": "cell 1, site 106", "note": "Its own metals are In2.", "r²SCAN": 1.21, "HSE06": 1.11, "DD-PBE0": 0.73, "HSE06, relaxed": 1.1}, {"member": "cell 1, site 144", "note": "Its own metals are InGa.", "r²SCAN": 1.24, "HSE06": 1.17, "DD-PBE0": 0.8, "HSE06, relaxed": 1.14}, {"member": "cell 1, site 74", "note": "Its own metals are InGa.", "r²SCAN": 1.34, "HSE06": 1.24, "DD-PBE0": 0.87, "HSE06, relaxed": 1.21}, {"member": "cell 1, site 85", "note": "Its own metals are GaZn.", "r²SCAN": 1.45, "HSE06": 1.29, "DD-PBE0": 0.91, "HSE06, relaxed": 1.26}, {"member": "cell 2, site 107", "note": "Its own metals are InZn.", "r²SCAN": 0.96, "HSE06": 0.85, "HSE06, relaxed": 0.78}, {"member": "cell 2, site 152", "note": "Its own metals are InGa.", "r²SCAN": 1.5, "HSE06": 1.42, "DD-PBE0": 1.05, "HSE06, relaxed": 1.37}, {"member": "cell 2, site 155", "note": "Its own metals are In.", "r²SCAN": 1.33, "HSE06": 1.19, "DD-PBE0": 0.82, "HSE06, relaxed": 1.15}, {"member": "cell 2, site 84", "note": "Its own metals are GaZn.", "r²SCAN": 1.27, "HSE06": 1.17, "DD-PBE0": 0.8, "HSE06, relaxed": 1.12}, {"member": "cell 3, site 115", "note": "Its own metals are InGa.", "r²SCAN": 1.25, "HSE06": 1.06, "DD-PBE0": 0.69, "HSE06, relaxed": 1.04}, {"member": "cell 3, site 140", "note": "Its own metals are InZn2.", "r²SCAN": 1.5, "HSE06": 1.34, "DD-PBE0": 0.96, "HSE06, relaxed": 1.33}, {"member": "cell 3, site 146", "note": "Its own metals are Zn2.", "r²SCAN": 0.99, "HSE06": 0.78, "DD-PBE0": 0.4, "HSE06, relaxed": 0.75}, {"member": "cell 3, site 80", "note": "Its own metals are In2.", "r²SCAN": 1.3, "HSE06": 1.09, "DD-PBE0": 0.7, "HSE06, relaxed": 1.09}, {"member": "cell 4, site 132", "note": "Its own metals are InZn.", "r²SCAN": 1.22, "HSE06": 1.01, "DD-PBE0": 0.62}, {"member": "cell 4, site 151", "note": "Its own metals are InZn2.", "r²SCAN": 1.76, "HSE06": 1.67, "DD-PBE0": 1.31, "HSE06, relaxed": 1.63}, {"member": "cell 4, site 159", "note": "Its own metals are In2Zn.", "r²SCAN": 1.7, "HSE06": 1.64, "DD-PBE0": 1.28, "HSE06, relaxed": 1.59}, {"member": "cell 4, site 79", "note": "Its own metals are Ga.", "r²SCAN": 1.23, "HSE06": 1.09, "DD-PBE0": 0.7, "HSE06, relaxed": 1.05}, {"member": "cell 5, site 146", "note": "Its own metals are In2.", "r²SCAN": 1.21, "HSE06": 1.15, "DD-PBE0": 0.78, "HSE06, relaxed": 1.12}, {"member": "cell 5, site 170", "note": "Its own metals are InZn.", "r²SCAN": 1.67, "HSE06": 1.55, "DD-PBE0": 1.18, "HSE06, relaxed": 1.52}, {"member": "cell 5, site 77", "note": "Its own metals are In2.", "r²SCAN": 0.99, "DD-PBE0": 0.35, "HSE06, relaxed": 0.7}, {"member": "cell 5, site 92", "note": "Its own metals are In2.", "r²SCAN": 1.41, "HSE06": 1.3, "DD-PBE0": 0.93, "HSE06, relaxed": 1.27}, {"member": "cell 6, site 108", "note": "Its own metals are InZn.", "r²SCAN": 1.75, "HSE06": 1.63, "DD-PBE0": 1.25, "HSE06, relaxed": 1.59}, {"member": "cell 6, site 131", "note": "Its own metals are InGa.", "r²SCAN": 1.14, "HSE06": 1.09, "DD-PBE0": 0.72, "HSE06, relaxed": 1.02}, {"member": "cell 6, site 140", "note": "Its own metals are Zn2.", "r²SCAN": 1.56, "HSE06": 1.46, "DD-PBE0": 1.08, "HSE06, relaxed": 1.42}, {"member": "cell 6, site 99", "note": "Its own metals are In.", "r²SCAN": 1.38, "HSE06": 1.25, "DD-PBE0": 0.87, "HSE06, relaxed": 1.22}, {"member": "cell 7, site 111", "note": "Its own metals are InZn.", "r²SCAN": 1.75, "HSE06": 1.62, "DD-PBE0": 1.26, "HSE06, relaxed": 1.58}, {"member": "cell 7, site 149", "note": "Its own metals are In.", "r²SCAN": 1.39, "HSE06": 1.38, "DD-PBE0": 1.02, "HSE06, relaxed": 1.29}, {"member": "cell 7, site 160", "note": "Its own metals are Ga2.", "r²SCAN": 1.39, "HSE06": 1.36, "DD-PBE0": 0.99, "HSE06, relaxed": 1.31}, {"member": "cell 7, site 90", "note": "Its own metals are In.", "r²SCAN": 1.28, "HSE06": 1.17, "DD-PBE0": 0.8, "HSE06, relaxed": 1.12}, {"member": "cell 8, site 120", "note": "Its own metals are InGa.", "r²SCAN": 1.21, "HSE06": 1.12, "DD-PBE0": 0.76}, {"member": "cell 8, site 126", "note": "Its own metals are Ga.", "r²SCAN": 1.4, "HSE06": 1.36, "DD-PBE0": 1.0, "HSE06, relaxed": 1.33}, {"member": "cell 8, site 147", "note": "Its own metals are In2.", "r²SCAN": 1.6, "HSE06": 1.45, "DD-PBE0": 1.08, "HSE06, relaxed": 1.41}, {"member": "cell 8, site 152", "note": "Its own metals are In2.", "r²SCAN": 1.54, "HSE06": 1.44, "DD-PBE0": 1.08, "HSE06, relaxed": 1.41}]}, {"quantity": "the energy at charge −1 of the hydroxyl beside trapped electrons, over H⁻'s, in eV", "methods_and_checks": ["Plane-wave PAW DFT, in periodic amorphous cells of about 72 metal atoms that a learned potential quenched and r²SCAN relaxed. r²SCAN found the structures, and the hybrids are single points there. DD-PBE0 has 1/ε∞ of exact exchange, and HISS is a double range-separated hybrid. \"HSE06, relaxed\" is no single point, but has each structure converged again in HSE06. At each charge DFT relaxed starting structures about the site, and for a full shell that stayed there a learned potential proposed more. The lowest form at the site was taken, which needn't be the lowest in the cell. Where hops were searched, it then settled, step by step, into any lower minimum that it reaches with its electrons kept, either over less than 0.2 eV or, if that minimum is no hop away, by a way no higher than its lowest hop. Values are for the settled form unless they say otherwise. H was searched throughout one sphere, of radius 3.5 Å about an O, so its forms lie at different places. At +1 it's a hydroxyl. At −1 it was searched as H⁻ on metal, and separately as a hydroxyl beside two electrons that metals trap within 4.2 Å of the H, and a level takes the lower of those in each method unless it says otherwise. That second search mostly began by drawing two metals together as the O between them made way. It had no learned potential, hops or settling, so how fast its form arises is unknown, and charge 0 wasn't started from it. A formation energy has the Fermi level at the conduction edge, counts O from ½O₂ and H from ½H₂ at rest, and has Kumagai and Oba's correction for a charge's images. A level (q/q′) is the Fermi level at which those charges tie. Levels are counted from the same method's conduction edge in the perfect cell, with its atoms at rest, so a negative one is in the gap and a positive one in the band. A site that has no such form, as one that traps nothing, has no value. From each method's conduction edge, 29 levels lay on average 0.57 eV higher in r²SCAN than in the RPA with G₀W₀'s edge, and 0.40 higher in HSE06 (19 and 14% of G₀W₀'s gap). DD-PBE0's and HISS's differed from the RPA's by 2 and 5% of it (root mean squares), though their gaps are 17% wider. In a larger sample r²SCAN's offset from the RPA was about 60% greater in Ga₂O₃ than in In-rich films, and HSE06's 35% (from seven and eight levels), so both probably understate a fall in levels with Ga. Shallow forms may ionise in a larger cell, and are commonest in films with little Ga. We found no measured thermodynamic level or formation energy of this defect in an amorphous film, so those and their trends with composition are unchecked. r²SCAN and HSE06 make H a shallow donor in crystalline ZnO, In₂O₃ and β-Ga₂O₃, as H or muonium is observed to be, while DD-PBE0 and HISS put its (+1/−1) level 0.3 eV under β-Ga₂O₃'s conduction edge. In dense amorphous InGaZnO₄ each method makes the lowest H⁺ stabler than the lowest H⁻ up to the conduction edge, in all eight cells, and in HSE06 no neutral atom was stable at any of 58 sites, as measured carriers and muons imply. A hydroxyl beside two trapped electrons, which was searched after that check, is stabler than the cell's lowest H⁺ at the edge in one of them in DD-PBE0 and HISS, and in none in r²SCAN or HSE06. With no bar set, H⁻'s filled level there (at the 50 or so sites where it stood out from the valence band) was on average 27% shallower in HSE06 than a measured state that grows with H but may be OH's, and 3 to 6% deeper in HISS and DD-PBE0. Five of hydrogen's harmonic wavenumbers in crystalline ZnO and In₂O₃ were 5.3% from measured ones in r²SCAN (root mean square, with the stretches' anharmonicity taken out), which just misses our bar of 5%. HSE06's gap of amorphous InGaZnO₄ is 21% under measured ones, and DD-PBE0's and HISS's are 8 to 9% over."], "members": [{"member": "cell 1, site 106", "note": "Its trapped form is shallow in r²SCAN.", "r²SCAN": -0.83, "DD-PBE0": -0.96, "HSE06, relaxed": -1.01}, {"member": "cell 1, site 144", "HSE06": -0.88, "DD-PBE0": -0.86, "HSE06, relaxed": -0.88}, {"member": "cell 1, site 74", "r²SCAN": -0.69, "HSE06": -0.83, "DD-PBE0": -0.83, "HSE06, relaxed": -0.82}, {"member": "cell 1, site 85", "r²SCAN": -0.39, "HSE06": -0.35, "HSE06, relaxed": -0.36}, {"member": "cell 2, site 107", "note": "Its trapped form is shallow in r²SCAN.", "r²SCAN": -0.5, "HSE06": -0.52, "DD-PBE0": -0.49}, {"member": "cell 2, site 152", "note": "Its trapped form is shallow in r²SCAN.", "r²SCAN": -0.27, "DD-PBE0": -0.28}, {"member": "cell 2, site 155", "note": "Its trapped form is shallow in r²SCAN.", "r²SCAN": -1.2, "HSE06": -1.22, "DD-PBE0": -1.21, "HSE06, relaxed": -1.21}, {"member": "cell 2, site 84", "note": "Its trapped form is shallow in r²SCAN.", "r²SCAN": -0.69, "DD-PBE0": -0.69}, {"member": "cell 3, site 115", "note": "Its trapped form is shallow in r²SCAN.", "r²SCAN": -0.34, "HSE06": -0.22, "DD-PBE0": -0.14, "HSE06, relaxed": -0.26}, {"member": "cell 3, site 140", "note": "Its trapped form is shallow in r²SCAN.", "r²SCAN": -0.04, "HSE06": -0.07, "DD-PBE0": -0.03, "HSE06, relaxed": -0.1}, {"member": "cell 3, site 146", "note": "Its trapped form is shallow in r²SCAN.", "r²SCAN": -0.08, "HSE06": -0.16, "DD-PBE0": -0.14}, {"member": "cell 3, site 80", "note": "Its trapped form is shallow in r²SCAN.", "r²SCAN": -0.24, "HSE06": -0.21, "DD-PBE0": -0.17, "HSE06, relaxed": -0.2}, {"member": "cell 4, site 132", "HSE06": -0.58, "DD-PBE0": -0.56}, {"member": "cell 4, site 151", "note": "Its trapped form is shallow in r²SCAN."}, {"member": "cell 4, site 159", "r²SCAN": -1.13, "HSE06": -1.25, "DD-PBE0": -1.26}, {"member": "cell 4, site 79", "note": "Its trapped form is shallow in r²SCAN.", "r²SCAN": 0.06, "HSE06": -0.02, "DD-PBE0": 0.01, "HSE06, relaxed": -0.01}, {"member": "cell 5, site 146", "note": "Its trapped form is shallow in r²SCAN.", "r²SCAN": -0.17, "HSE06": -0.23, "DD-PBE0": -0.19, "HSE06, relaxed": -0.28}, {"member": "cell 5, site 170", "note": "Its trapped form is shallow in r²SCAN.", "r²SCAN": -0.73, "DD-PBE0": -0.6, "HSE06, relaxed": -0.68}, {"member": "cell 5, site 77", "note": "Its trapped form is shallow in r²SCAN.", "HSE06": -0.26, "DD-PBE0": -0.21, "HSE06, relaxed": -0.27}, {"member": "cell 5, site 92", "r²SCAN": -0.35, "HSE06": -0.27, "DD-PBE0": -0.23, "HSE06, relaxed": -0.28}, {"member": "cell 6, site 108", "HSE06": -0.39, "DD-PBE0": -0.36, "HSE06, relaxed": -0.4}, {"member": "cell 6, site 131", "r²SCAN": 0.25, "HSE06": 0.01, "DD-PBE0": 0.02, "HSE06, relaxed": 0.05}, {"member": "cell 6, site 140", "note": "Its trapped form is shallow in r²SCAN.", "r²SCAN": -0.2, "HSE06": -0.29, "DD-PBE0": -0.28, "HSE06, relaxed": -0.3}, {"member": "cell 6, site 99", "note": "Its trapped form is shallow in r²SCAN.", "r²SCAN": -0.22, "HSE06": -0.29, "DD-PBE0": -0.25}, {"member": "cell 7, site 111", "r²SCAN": -0.27, "HSE06": -0.33, "HSE06, relaxed": -0.34}, {"member": "cell 7, site 149", "r²SCAN": -1.49, "HSE06": -1.55, "DD-PBE0": -1.53, "HSE06, relaxed": -1.5}, {"member": "cell 7, site 160", "HSE06": -0.58, "DD-PBE0": -0.56}, {"member": "cell 7, site 90", "r²SCAN": -1.21, "HSE06": -1.25, "DD-PBE0": -1.25, "HSE06, relaxed": -1.21}, {"member": "cell 8, site 120", "note": "Its trapped form is shallow in r²SCAN.", "r²SCAN": -0.1, "HSE06": -0.17, "DD-PBE0": -0.14}, {"member": "cell 8, site 126", "r²SCAN": -0.56, "HSE06": -0.73}, {"member": "cell 8, site 147", "note": "Its trapped form is shallow in r²SCAN.", "r²SCAN": -0.68, "HSE06": -0.81, "DD-PBE0": -0.79, "HSE06, relaxed": -0.81}, {"member": "cell 8, site 152", "note": "Its trapped form is shallow in r²SCAN.", "HSE06": -0.52, "DD-PBE0": -0.49, "HSE06, relaxed": -0.53}]}, {"quantity": "the barrier of the lowest hop found at charge +1 (the proton moves to another O), in eV"}, {"quantity": "the barrier of the lowest hop found at charge −1 (from H on metal to a hydroxyl), in eV"}, {"quantity": "the barrier of the lowest hop found at charge −1 (H moves among the metals), in eV"}]}